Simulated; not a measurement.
{"material": "amorphous Hf₈₇Ta₁₃ oxide", "nominal_atomic_percent": {"Hf": 28.38, "O": 67.37, "Ta": 4.24}, "how_its_cells_were_made": "The learned potential PET-MAD-S 1.6 cooled 6 melts of about 98 atoms (starting temperature 4300 to 4500 K) at 94 to 99 K/ps, with its pressure corrected to DFT's, to 45% of their starting temperature, and then to 300 K in a few ps. VASP, in r²SCAN+rVV10 without spin, then relaxed each glass's atoms and volume at 0 K. Springs kept the hot anions from pairing. So fast a quench leaves more disorder than a real glass has, and the composition may really crystallise or unmix.", "cell": "Number 5 of 6. One cell's values scatter about the glass's.", "atoms_in_the_cell": {"Hf": 28, "O": 66, "Ta": 4}, "structure": {"method": "A learned potential's quench, last relaxed in r²SCAN+rVV10 by our DFT code.", "cubic_cell_side_angstrom": 10.487, "positions_angstrom": {"Hf": [[7.01, 7.06, 3.7], [0.61, 2.6, 1.69], [7.05, 1.81, 5.63], [7.42, 3.49, 8.4], [7.15, 9.15, 0.72], [5.05, 9.73, 3.79], [8.92, 5.45, 6.09], [3.92, 3.03, 8.48], [8.88, 0.22, 3.06], [7.75, 9.25, 6.03], [6.91, 3.91, 3.27], [5.11, 5.2, 0.74], [5.86, 0.26, 8.55], [1.8, 4.88, 5.81], [3.11, 6.85, 3.69], [4.11, 8.24, 0.57], [3.23, 7.86, 7.41], [0.12, 8.28, 1.45], [5.16, 5.15, 6.32], [10.2, 2.11, 5.34], [1.81, 0.02, 3.57], [7.75, 1.79, 0.53], [2.49, 0.85, 6.65], [0.35, 3.24, 8.8], [6.81, 6.93, 8.51], [3.87, 2.02, 1.17], [8.49, 5.53, 0.7], [3.69, 2.89, 4.08]], "O": [[8.34, 3.35, 6.45], [6.67, 4.99, 9.79], [5.64, 8.57, 1.99], [8.87, 9.24, 1.61], [5.11, 7.66, 4.29], [9.15, 6.85, 2.33], [7.6, 7.36, 10.36], [6.62, 8.93, 7.76], [10.26, 1.74, 7.35], [10.23, 4.43, 1.84], [0.96, 2.06, 10.28], [4.4, 1.22, 7.52], [1.8, 5.14, 3.75], [1.26, 4.85, 9.55], [0.05, 9.85, 10.21], [5.43, 9.68, 10.22], [8.47, 5.24, 3.99], [3.98, 3.77, 10.36], [2.12, 2.82, 5.45], [1.41, 7.38, 8.13], [6.15, 2.12, 9.68], [0.19, 4.83, 7.25], [2.11, 2.53, 7.95], [3.48, 1.15, 9.9], [0.14, 9.53, 3.16], [1.0, 0.36, 5.42], [4.94, 6.86, 9.94], [9.48, 1.41, 1.45], [6.72, 5.78, 1.99], [3.12, 8.94, 3.43], [3.37, 4.68, 7.32], [6.22, 5.35, 4.6], [5.65, 2.82, 4.64], [0.3, 1.62, 3.46], [9.14, 4.6, 9.39], [3.82, 4.78, 4.79], [2.05, 0.7, 1.54], [5.09, 3.56, 2.21], [7.75, 3.61, 1.35], [10.16, 6.83, 0.05], [8.95, 2.19, 9.32], [10.46, 6.5, 5.19], [1.29, 0.04, 8.28], [2.55, 2.96, 2.41], [8.97, 6.78, 7.92], [5.63, 3.43, 7.35], [4.64, 0.75, 2.43], [7.34, 1.21, 7.54], [9.25, 9.55, 7.42], [10.4, 4.06, 4.9], [8.74, 0.48, 5.22], [3.88, 6.47, 1.79], [7.92, 10.44, 9.75], [5.04, 6.88, 7.33], [3.25, 9.04, 9.23], [7.86, 7.3, 5.58], [7.44, 9.13, 3.87], [1.18, 7.13, 2.75], [3.31, 9.49, 6.47], [8.12, 2.37, 3.91], [7.13, 0.51, 1.89], [2.09, 8.75, 0.82], [7.11, 5.33, 7.26], [3.49, 0.86, 4.64], [6.09, 10.48, 5.45], [2.66, 6.83, 5.71]], "Ta": [[1.99, 10.34, 10.07], [9.68, 0.29, 8.65], [10.42, 5.71, 3.44], [0.15, 6.23, 8.8]]}}, "density": {"method": "The volume that VASP's r²SCAN+rVV10 gave after the learned potential's quench.", "known_error": "It was 4% from the measured density (root mean square) in 45 oxide glasses and dense films.", "g_per_cm3": 9.76}, "thermal_conductivity": {"method": "Calculated by the harmonic theory of Allen and Feldman, in r²SCAN+rVV10 without spin, by our plane-wave PAW DFT code. That relaxed the cell's atoms again at its volume, to 0.003 eV/Å, and found its force constants by perturbation theory, at 500 eV and Γ. They were interpolated to 4×4×4 wavevectors, with the long-ranged forces of the Born charges. A mode's diffusivity sums its couplings to the others by the heat flux, and we gave that sum's delta function a Gaussian's standard deviation of 1.2 meV, which is four spacings of the lower half of the modes. The modes have Bose–Einstein statistics, and the structure is frozen at every temperature. Anharmonicity, the long free paths of sound waves, any electrons' heat and a film's interfaces are left out.", "known_error": "It usually reads low, and it failed its check on films. For about 55 bulk oxide glasses at room temperature, it gave a median 0.8 of the measured value, and 0.65 to 1.1 for eight in ten. About a quarter of those were measured as diffusivities, which we multiplied by our own heat capacities. For 19 oxide and nitride films the median was 0.8 too, but that range was 0.5 to 1.6, and it predicted the changes between one laboratory's films no better than assuming none. In–Zn and In–Ga–Zn oxides read 0.45 to 0.75, and no oxide of Hf or Zr could be checked. Other temperatures are nearly unchecked, and the cold values can be much lower still, as Si₃N₄'s was at 100 K.", "cautions": ["Some of these results are doubtful; see the notes after them."], "at_300_k_w_per_m_k": 0.916, "along_x_y_and_z_at_300_k_w_per_m_k": [0.899, 0.891, 0.958], "by_temperature_w_per_m_k": {"100 K": 0.444, "150 K": 0.614, "200 K": 0.747, "250 K": 0.845, "300 K": 0.916, "400 K": 1.0, "500 K": 1.05, "600 K": 1.08}, "notes_on_the_results": {"cautions": ["In this cell, the Bragg reflections are near or over our limit for a glass, so there may be some crystalline order."]}}, "dielectric_response": {"method": "Perturbation theory in r²SCAN+rVV10 by our DFT code, on a shifted 2×2×2 mesh, with the ions' part from the harmonic modes at Γ. One soft mode can dominate that part in a cell.", "known_error": "These weren't themselves checked against measurements. In 356 oxide cells both constants were a median 2% above those of a method in VASP, whose static constant erred by about 25% against measured oxides. That one was 1.6 to 1.8 times too high for five of nine films with much La or Zr, and only 0.4 to 0.6 of the four highest measured constants, those of Nb₂O₅, SrTa₂O₆, LaLuO₃ and a bismuth borate.", "electronic_dielectric_constant": 4.63, "static_dielectric_constant": 23.8, "mean_born_charges_e": {"Hf": 5.1, "O": -2.51, "Ta": 5.7}}, "run_times": ["r²SCAN+rVV10 relaxation, perturbation theory with a field and Allen–Feldman sums in our DFT code (98 atoms): 770 s on 16 vCPUs (AMD EPYC)."]}